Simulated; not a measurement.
{"title": "Mn dissolved in C49 TiSi₂", "series": ["Guests in C49 TiSi₂, between the sites", "Guests in C49 TiSi₂, on the Si site", "Guests in C49 TiSi₂, on the Ti site", "Mn in silicides, between the sites", "Mn in silicides, on a metal's site", "Mn in silicides, on a non-metal's site"], "method": "Plane-wave PAW DFT in our DFT code, in a neutral periodic cell of the ideal crystal, of fixed size, at 0 K, with no zero-point energy or spin–orbit coupling. The learned potential PET-OMat-S 1.0 proposed starting structures, and gives none of the values. r²SCAN relaxed them with quicker settings: a 2×2×2 k-mesh, a smearing of 0.2 eV, coarser grids, larger cores for a host's late metals, and plane waves that fade out around 390 eV. r²SCAN's energies are single points at those structures, on a 5×5×5 mesh (interpolated from a coarser one) with that cutoff at 510 eV and a search for lower electronic and magnetic states, and are extrapolated from a smearing of 0.1 eV to none. PBEsol, RPBE and optB86b-vdW gave single points on the coarse mesh, with spin only where r²SCAN has moments and with those structures stretched to each one's own lattice, and take r²SCAN's correction for the mesh.", "definitions": "A solution energy is that of putting one guest atom in the crystal, and is positive where that costs energy. The guest comes from face-centred cubic Mn (not the measured α phase), begun antiferromagnetic, whose atoms' moments, in μB, are 3.7 in r²SCAN, 0.8 in PBEsol, 2.1 in RPBE and 1.3 in optB86b-vdW. A removed host atom goes to a reservoir at either of two limits. Each is where the host meets that pure element (hexagonal close-packed Ti; diamond-cubic Si) or, if that comes first, where the other element's vacancies cost nothing. Each method has its own limits, which are named as in r²SCAN. These are outer bounds, which ignore antisites, the host's other compounds and any that the guest would form. A relaxation volume is by how much the defect would swell the crystal at a fixed shape (which the bulk modulus also assumes), from the cell's pressure. The strain energy is roughly what that swelling would take off the solution energy, and hasn't been taken off. A route's highest saddle includes the making of any vacancy, and so is its activation energy in equilibrium, along its easiest direction. Routes and sites that aren't listed aren't compared, and may be lower.", "known_errors": "These solution energies haven't been checked against measurements. Interstitials' barriers in compounds haven't been checked against measurements. In compounds, activation energies were on average 51% off the measured ones, and 9 of 10 were too high. That misses our mark for the values. In tests, a final mesh 1.6 times as dense moved 9 solution energies by 0.03 eV on average (0.9% of their size, and 0.06 eV at most). Cells of twice the size moved 15 solution energies by 0.05 eV on average (1.4% of their size, and 0.19 eV at most). VASP in our DFT code's place moved 9 solution energies by 0.01 eV on average (0.3% of their size, and 0.03 eV at most).", "doubts": ["Some of these results are doubtful; see the notes after them."], "host": {"name": "C49 TiSi₂", "structure": "ZrSi₂ type (C49)", "space_group": "Cmcm (63)", "r²SCAN lattice constants, Å": [3.527, 13.514, 3.565], "r²SCAN bulk modulus, GPa": 139, "supercell": "120 sites, at least 13.2 Å from their images", "formation energy, eV per atom": {"r²SCAN": -0.55, "PBEsol": -0.67, "RPBE": -0.52, "optB86b-vdW": -0.57}, "r²SCAN mean Bader charges, e": {"Ti": 1.25, "Si": -0.62}, "r²SCAN chemical potentials, in eV from the pure elements'": {"Ti-rich (where Si vacancies cost nothing)": {"Ti": -0.25, "Si": -0.7}, "Si-rich": {"Ti": -1.66, "Si": 0.0}}}, "sites": {"on the Ti site": {"solution energy, eV": {"against pure Ti": {"r²SCAN": 2.09, "PBEsol": 2.09, "RPBE": 1.88, "optB86b-vdW": 2.07}, "Ti-rich (where Si vacancies cost nothing)": {"r²SCAN": 1.84, "PBEsol": 2.09, "RPBE": 1.69, "optB86b-vdW": 2.07}, "Si-rich": {"r²SCAN": 0.43, "PBEsol": 0.07, "RPBE": 0.31, "optB86b-vdW": 0.37}}, "agreement": "r²SCAN, PBEsol, RPBE and optB86b-vdW put its value against pure Ti from 1.88 to 2.09 eV, a spread of 10% of r²SCAN's value.", "in r²SCAN": {"guest's nearest atoms' distances, Å": {"Si": [2.56, 2.56, 2.56, 2.56, 2.58, 2.58, 2.58, 2.59, 2.86, 2.86]}, "guest's Bader charge, e": 0.53, "guest's Bader volume, Å³": 11.0, "guest's moment, μB": 2.9, "relaxation volume, Å³": -1.9, "those distances in the perfect crystal, Å": {"Si": [2.58, 2.58, 2.58, 2.58, 2.66, 2.66, 2.66, 2.66, 2.81, 2.81], "Ti": [3.31, 3.31]}, "guest's distance from the site, Å": 0.1, "largest move of a host atom, Å": 0.06, "strain energy of the fixed cell, eV": 0.0, "atoms around the guest (x y z from it, Å)": "Si 1.73 0.67 1.76; Si -1.73 0.67 1.76; Si 1.73 0.67 -1.77; Si -1.73 0.67 -1.77; Si 1.76 -1.88 0.00; Si -1.76 -1.88 0.00; Si 0.00 -1.87 1.79; Si 0.00 -1.87 -1.79; Si 1.75 2.26 0.00; Si -1.75 2.26 0.00; Ti 0.00 2.88 1.78; Ti 0.00 2.88 -1.79"}}, "on the Si site": {"solution energy, eV": {"against pure Si": {"r²SCAN": 0.32, "PBEsol": 0.87, "RPBE": 0.45, "optB86b-vdW": 0.68}, "Ti-rich (where Si vacancies cost nothing)": {"r²SCAN": -0.39, "PBEsol": -0.13, "RPBE": -0.24, "optB86b-vdW": -0.17}, "Si-rich": {"r²SCAN": 0.32, "PBEsol": 0.87, "RPBE": 0.45, "optB86b-vdW": 0.68}}, "agreement": "r²SCAN, PBEsol, RPBE and optB86b-vdW put its value against pure Si from 0.32 to 0.87 eV, a spread of 172% of r²SCAN's value.", "in r²SCAN": {"guest's nearest atoms' distances, Å": {"Si": [2.49, 2.49, 2.49, 2.49, 2.97, 2.97, 3.06, 3.06], "Ti": [2.72, 2.72, 2.74, 2.74]}, "guest's Bader charge, e": 0.28, "guest's Bader volume, Å³": 12.3, "guest's moment, μB": 3.43, "relaxation volume, Å³": 1.7, "those distances in the perfect crystal, Å": {"Si": [2.51, 2.51, 2.51, 2.51, 3.13, 3.13, 3.15, 3.15], "Ti": [2.66, 2.66, 2.66, 2.66]}, "guest's distance from the site, Å": 0.02, "largest move of a host atom, Å": 0.14, "strain energy of the fixed cell, eV": 0.0, "atoms around the guest (x y z from it, Å)": "Si 1.75 0.04 1.77; Si 1.75 0.04 -1.77; Si -1.75 0.04 -1.77; Si -1.75 0.04 1.77; Ti 0.00 -1.99 -1.86; Ti 0.00 -1.99 1.86; Ti 1.83 2.04 0.00; Ti -1.83 2.04 0.00; Si -1.71 -2.43 0.00; Si 1.71 -2.43 0.00; Si 0.00 2.50 -1.76; Si 0.00 2.50 1.76", "each Wyckoff site's energy over the lowest, with the quicker settings, eV": [["4c", 0.04], ["4c", 0.0]]}}, "added, as an interstitial": {"solution energy, eV": {"r²SCAN": 0.99, "PBEsol": 0.72, "RPBE": 0.59, "optB86b-vdW": 0.63}, "agreement": "r²SCAN, PBEsol, RPBE and optB86b-vdW put it from 0.59 to 0.99 eV, a spread of 40% of r²SCAN's value.", "in r²SCAN": {"form": "The guest lies off the sites, 1.89 Å from the nearest.", "guest's nearest atoms' distances, Å": {"Si": [2.14, 2.14, 2.14, 2.15, 2.15], "Ti": [2.7]}, "guest's Bader charge, e": -1.21, "guest's Bader volume, Å³": 13.1, "guest's moment, μB": 0.0, "relaxation volume, Å³": 16.9, "atoms around the guest (x y z from it, Å)": "Si 2.00 -0.75 0.00; Si -2.00 -0.75 0.00; Si 0.00 2.14 0.00; Si 0.00 -0.77 2.00; Si 0.00 -0.77 -2.00; Ti 0.00 -2.70 0.00; Ti 1.76 1.28 1.80; Ti 1.77 1.28 -1.80; Ti -1.77 1.28 -1.80; Ti -1.77 1.28 1.80", "strain energy of the fixed cell, eV": 0.07}}}, "compared": {"Ti-rich (where Si vacancies cost nothing)": {"lowest of these sites": {"r²SCAN": "Si site", "PBEsol": "Si site", "RPBE": "Si site", "optB86b-vdW": "Si site"}, "each route's highest saddle over the guest on its lowest site, eV": {"as an interstitial": {"r²SCAN": 4.83, "PBEsol": 4.76, "RPBE": 4.39, "optB86b-vdW": 4.58}, "by Ti vacancies": {"r²SCAN": 9.56, "PBEsol": 9.68, "RPBE": 8.48, "optB86b-vdW": 9.26}}, "lowest of these routes": {"r²SCAN": "as an interstitial", "PBEsol": "as an interstitial", "RPBE": "as an interstitial", "optB86b-vdW": "as an interstitial"}}, "Si-rich": {"lowest of these sites": {"r²SCAN": "Si site", "PBEsol": "Ti site", "RPBE": "Ti site", "optB86b-vdW": "Ti site"}, "each route's highest saddle over the guest on its lowest site, eV": {"as an interstitial": {"r²SCAN": 4.12, "PBEsol": 4.55, "RPBE": 3.84, "optB86b-vdW": 4.03}, "by Ti vacancies": {"r²SCAN": 6.04, "PBEsol": 5.44, "RPBE": 5.17, "optB86b-vdW": 5.32}}, "lowest of these routes": {"r²SCAN": "as an interstitial", "PBEsol": "as an interstitial", "RPBE": "as an interstitial", "optB86b-vdW": "as an interstitial"}}}, "notes_on_the_results": {"doubts": ["The route by Ti vacancies has doubts, which its own record lists."]}, "run_times": ["r²SCAN relaxation of the perfect supercell, in our DFT code (120 atoms): 64 s on 16 vCPUs (AMD EPYC).", "r²SCAN single points at the full cutoff, on the fine mesh with a search for lower electronic states, and on the coarse mesh, in our DFT code, 10 runs (120 to 121 atoms): 26 to 43 s each on one H100.", "single points in PBEsol, RPBE, optB86b-vdW, in our DFT code, 4 runs (120 to 121 atoms): 10 to 122 s each on one H100.", "relaxations of a reference crystal or molecule in each functional, in our DFT code, 8 runs (2 to 8 atoms): 6 to 86 s each on 8 vCPUs (AMD EPYC).", "a search for single sites' forms with the learned potential PET-OMat-S 1.0, which only proposes structures, 2 runs (120 atoms): 60 to 144 s each on 4 vCPUs (AMD EPYC, Intel Xeon).", "r²SCAN relaxations of one site, in our DFT code, 2 runs (120 atoms): 173 to 292 s each on 8 vCPUs (AMD EPYC).", "a search for forms and paths with the learned potential PET-OMat-S 1.0, which only proposes structures (121 atoms): 1,073 s on 8 vCPUs (AMD EPYC).", "a stretch of the search for the lowest path, which is many r²SCAN relaxations and elastic bands, in our DFT code, 2 runs (121 atoms): 1,573 to 2,668 s each on one H100.", "a search for forms and paths with the learned potential PET-MAD-S 1.6, which only proposes structures (121 atoms): 3,043 s on 8 vCPUs (AMD EPYC)."]}